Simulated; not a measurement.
{"formula": "C10H8N2O2S2Sn", "space_group": "P-1", "property": "Mössbauer parameters", "of": {"nucleus": "119Sn"}, "method": {"name": "r²SCAN+rVV10", "program": "dft", "known_error": "In our tests its isomer shifts missed 27 measured ones by 0.12 mm/s on average, and its splittings were typically a quarter off, and too large for tin(II)."}, "notes": ["The parameters are for atoms at rest. Velocities are for the γ ray of 23.87 keV. The splitting has the sign of eQVzz, for the excited level's tabulated quadrupole moment Q of −132 mb (Stone, IAEA, INDC(NDS)-0833, 2021).", "The isomer shift is against CaSnO₃ or SnO₂, from the density at the nucleus by a straight line that is fitted to the measured shifts of 27 sites. How well it ranks similar crystals hasn't been tested.", "Spin–orbit coupling is left out, which can move the gradients at and beside Sn. In our tests it moved some heavy elements' by next to nothing, and Bi's in Bi₂Se₃ by over half.", "The remaining notes are on the crystal's structure and ground state.", "In a crystal of molecules, the gap in r²SCAN+rVV10 was typically 35 to 45% narrower than by G₀W₀ in our tests."], "structure": {"cell": {"a": 7.351, "b": 7.522, "c": 11.357, "alpha": 87.73, "beta": 73.79, "gamma": 79.86}, "sites": [["N", "2i", 0.013, -0.001, 0.1429], ["N", "2i", 0.2734, 0.3761, 0.6183], ["H", "2i", 0.0479, 0.2579, 0.8332], ["H", "2i", 0.1883, 0.335, 0.3035], ["H", "2i", 0.2183, 0.6302, 0.3795], ["H", "2i", 0.2184, 0.0608, 0.4376], ["H", "2i", 0.2783, 0.1039, 0.6413], ["H", "2i", 0.2901, 0.6033, 0.1647], ["H", "2i", 0.4294, 0.1379, 0.1164], ["H", "2i", 0.4686, 0.1885, 0.8523], ["Sn", "2i", 0.2954, 0.6445, 0.8234], ["C", "2i", 0.0664, 0.8195, 0.1569], ["C", "2i", 0.1418, 0.116, 0.1242], ["C", "2i", 0.2149, 0.3449, 0.392], ["C", "2i", 0.2304, 0.5095, 0.4337], ["C", "2i", 0.2293, 0.1933, 0.4659], ["C", "2i", 0.252, 0.748, 0.1566], ["C", "2i", 0.258, 0.529, 0.5493], ["C", "2i", 0.26, 0.2127, 0.5781], ["C", "2i", 0.3287, 0.0449, 0.1287], ["C", "2i", 0.3854, 0.863, 0.1448], ["O", "2i", 0.1686, 0.9428, 0.8568], ["O", "2i", 0.3062, 0.3819, 0.7271], ["S", "2i", 0.0744, 0.3401, 0.093], ["S", "2i", 0.268, 0.7344, 0.6053]], "relaxed_in": "r²SCAN+rVV10", "starting_structure": "a measured one from the Crystallography Open Database"}, "values": {"sites": {"Sn": {"isomer_shift_mm_per_s": 3.08, "quadrupole_splitting_mm_per_s": 2.1, "Vzz_1e21_V_per_m2": -24.3, "asymmetry": 0.51, "Vzz_axis": "at 72° to its shortest bond (to O)"}}}, "ground_state": {"method": "r²SCAN+rVV10", "program": "dft", "energy_above_hull_meV_per_atom": 358, "magnetic_order": "none"}, "notes_on_the_results": {"notes": ["By Löwdin's projections, Sn's valence shell holds 1.76 s and 1.63 p electrons, of which the p orbital along the axis of Vzz holds 0.79 electrons, and the two across it 0.42 each on average. These counts move charge from anions to cations, so they compare only between sites with like neighbours, and to about 0.03 electron. In our tests such counts followed large changes of a gradient, but not always those of about 10%. In a few test crystals an s electron was worth about +3.6 mm/s of shift, and a p electron −0.4."]}, "run_times": {"this_property": ["r²SCAN+rVV10 single point with electric field gradients (50 atoms, 75 k-points): 25 s on 16 vCPUs (AMD EPYC).", "r²SCAN+rVV10 single point (50 atoms, 75 k-points): 32 s on 16 vCPUs (AMD EPYC).", "Together these used 15 vCPU-minutes."]}}